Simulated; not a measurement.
{"formula": "KHg2VBr8", "space_group": "P-1", "property": "refractive index and optical absorption", "method": {"name": "r²SCAN+rVV10 by independent particles, moved to HSE06's gap, without excitons, local fields, phonons or spin–orbit coupling", "program": "dft", "known_error": "We have no test on magnets, and in our tests on 54 other crystals with direct gaps over 1.2 eV, it missed the refractive index measured below the gap by 3% on average."}, "notes": ["HSE06 can hold up moments and open a false gap in a compound that is really a metal, as many with one d electron or a mixed valence are.", "The onsets share the error of HSE06's gap. In our tests on 44 magnetic insulators of 3d metals, HSE06 missed the measured gap, mostly an edge of absorption, by 0.7 eV on average, and was usually too wide.", "The remaining notes are on the crystal's structure and ground state.", "Without a U, the gap in r²SCAN+rVV10 of a compound with moments on an open d shell can be several times too narrow.", "r²SCAN+rVV10 can choose the wrong magnetic order, or give one to a crystal that really has none."], "caution": "Some of these results are doubtful; see the notes after them.", "structure": {"cell": {"a": 6.664, "b": 6.867, "c": 8.898, "alpha": 113.29, "beta": 90.31, "gamma": 99.55}, "sites": [["K", "1a", 0, 0, 0], ["Hg", "2i", 0.4933, 0.2344, 0.7812], ["V", "1b", 0, 0, 0.5], ["Br", "2i", 0.0771, 0.719, 0.224], ["Br", "2i", 0.1545, 0.81, 0.6436], ["Br", "2i", 0.3484, 0.2401, 0.5155], ["Br", "2i", 0.4674, 0.275, 0.0777]], "relaxed_in": "r²SCAN+rVV10", "starting_structure": "a calculated one from the Alexandria database"}, "values": {"refractive_index_at_long_wavelengths": 1.99, "electronic_permittivity": 3.96, "refractive_index_at_589_nm": 2.07, "refractive_index_at_589_nm_by_polarisation": {"at 31° from b": 1.97, "at 34° from a": 2.05, "at 27° from c": 2.19}, "birefringence_at_long_wavelengths": 0.188, "birefringence_at_589_nm": 0.215, "abbe_number": null, "onset_of_direct_absorption_at_1_per_μm_eV": 2.54, "onset_above_band_gap_eV": 0.05, "onset_of_direct_absorption_at_10_per_μm_eV": 3.81, "direct_absorption_at_589_nm_per_μm": 0, "efficiency_of_an_ideal_solar_cell_0.5_μm_thick_by_direct_absorption_percent": 4.4}, "ground_state": {"method": "r²SCAN+rVV10", "program": "dft", "energy_above_hull_meV_per_atom": 37, "magnetic_order": "antiferromagnetic"}, "notes_on_the_results": {"notes": ["Every transition is moved up by 1.61 eV, which makes the least direct gap 2.51 eV, as in HSE06. That is also its band gap, to within 0.02 eV.", "The transition across r²SCAN+rVV10's least direct gap is forbidden or nearly so: its Kane energy 2|p|²/m is under 0.01 eV. The first transition at that point whose mean Kane energy is 1 eV or more lies 2.81 eV higher.", "Some polarisation reaches 1 per μm at 2.52 eV, but from 2.67 to 3.27 eV none does, and only at 3.47 eV do they all. The first polarisation lies at 9° from b and the last at 45° from c, 72° apart. In between, the strongest absorption falls back to 0.00 per μm, at 2.99 eV.", "Up to 10 eV, the mean ε₂, smoothed by 0.1 eV, has peaks of 1.5 at 4.0 eV and 3.7 at 5.1 eV.", "The mean index rises by 0.1086 from 656 to 486 nm, for an Abbe number of 9.9, which doesn't count, since the crystal absorbs at or near those wavelengths.", "Sunlight (AM1.5G) offers 6.3 mA/cm² above the band gap of 2.49 eV, of which a film 500 nm thick on a mirror, with no reflection at its front, absorbs 2.2. With only the radiative loss of a perfect absorber with that gap, a film's efficiency would be 4.4%. That is as uncertain as the absorption near the edge.", "The shift exceeds the gap that it corrects, so the strength of the absorption near the edge is uncertain. Where that absorption is strong, the index is uncertain too, even at long wavelengths. In a magnet one shift for all transitions is crude, and those within an ion's own shell, which colour many such crystals, are missing. If p, d or f levels of Hg form a band edge, spin–orbit coupling mixes them, which can brighten a weak or forbidden transition, though not one that parity forbids, and can shrink the spread between polarisations.", "A weaker band lies below the main absorption, and the onset at 1 per μm may be either's.", "The remaining notes are on the crystal's structure and ground state.", "The crystal's relaxation moved far from the starting structure."]}, "run_times": {"this_property": ["HSE06 single point with band energies (24 atoms, 12 k-points, bands at 6 k-points, spin-polarised): 2.5 min on 32 vCPUs (Intel Xeon).", "r²SCAN+rVV10 single point with independent-particle optics (24 atoms, 60 k-points, 30-point k-mesh for the optics, 256 bands, k·p interpolation between the k-points, spin-polarised): 2.6 min on 16 vCPUs (Intel Xeon).", "r²SCAN+rVV10 single point with independent-particle optics (24 atoms, 60 k-points, 1 k-point for the optics, 48 empty bands, spin-polarised): 3.5 min on 16 vCPUs (Intel Xeon).", "Together these used 3.0 vCPU-hours."]}}